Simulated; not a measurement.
{"formula": "Na3Sr2UTe6", "space_group": "C2/m", "property": "band gap", "method": {"name": "HSE06, without phonons or spin–orbit coupling", "program": "dft", "known_error": "We have no test on such magnets, and in our tests on four magnetic dioxides of actinides HSE06 missed the measured gap by 0.3 eV on average."}, "notes": ["Whether the gap is direct is judged in the zone of the magnetic cell, which is twice as large as the crystal's primitive cell and folds its bands.", "Spin–orbit coupling, which is left out, splits a partly filled f shell, and may change this gap markedly.", "The remaining notes are on the crystal's structure and ground state.", "A partly filled 5f shell has several states in r²SCAN, and a calculation can end in one that is up to 0.1 eV per atom above the lowest, with another gap and another ranking of the magnetic orders.", "The ground state's moments on uranium are the spins alone, without the orbital moments that spin–orbit coupling brings. The real moments on uranium, and their order, may be quite different, or they may vanish.", "r²SCAN+rVV10 can choose the wrong magnetic order, or give one to a crystal that really has none."], "structure": {"cell": {"a": 7.961, "b": 13.781, "c": 7.81, "beta": 110.04}, "sites": [["Na", "2a", 0, 0, 0], ["Na", "4g", 0, 0.3285, 0], ["Sr", "4h", 0, 0.1665, 0.5], ["U", "2d", 0, 0.5, 0.5], ["Te", "4i", 0.2754, 0, 0.7402], ["Te", "8j", 0.2351, 0.3461, 0.7441]], "relaxed_in": "r²SCAN+rVV10", "starting_structure": "a calculated one from the Alexandria database"}, "values": {"band_gap_eV": 1.37, "gap_type": "indirect", "least_direct_gap_eV": 1.44, "band_gap_with_spin_orbit_eV": null}, "ground_state": {"method": "r²SCAN+rVV10", "program": "dft", "energy_above_hull_meV_per_atom": 16, "band_gap_eV": 0.95, "band_gap_with_spin_orbit_eV": 0.91, "magnetic_order": "antiferromagnetic"}, "notes_on_the_results": {"notes": ["HSE06 with spin–orbit coupling isn't set up here for magnets. The change that the coupling makes in r²SCAN+rVV10 would leave a gap of 1.33 eV, but what it does to this partly filled shell there needn't hold in HSE06."]}, "run_times": {"this_property": ["HSE06 single point with band energies, 2 runs (24 atoms, 12 k-points, bands at 5 k-points, spin-polarised): 14 to 16 min each on 32 vCPUs (Intel Xeon).", "PBEsol+U single point, 2 runs (24 atoms, 4 k-points, spin-polarised): 1.7 to 2.7 min each on 4 vCPUs (Intel Xeon).", "PBEsol+U search for the lowest filling of the orbitals (24 atoms, 4 k-points, spin-polarised, light settings): 12 min on 4 vCPUs (Intel Xeon).", "Together these used 17 vCPU-hours."]}}